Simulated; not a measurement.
{"formula": "Na3Mn3USe8", "space_group": "R-3m", "property": "magnetic ground state among collinear orders", "method": {"name": "r²SCAN", "program": "dft", "known_error": "On compounds of Ce, Yb and the actinides in our tests, it told rightly whether a magnet has a net moment or is an antiferromagnet in 29 of 41, and gave moments to 30 of 43 that have no magnetic order. Its competing phases and elements may have used any of our builds. Put on one zero, their energies agreed within 0.13 meV per atom in nine of ten, but about one magnetic run in fifty ended in another state."}, "notes": ["The moments are spins alone, and a site's is that within a sphere whose radius is about 0.4 of its atom's shortest bond.", "A label such as Se1 counts that element's sites, in the structure's order.", "The values with spin–orbit coupling rest on a further run, with no atom moved and the spins started along c. All the others leave it out. A small change in an actinide's spin doesn't show that the coupling matters little.", "The polarisation is averaged over about 0.1 eV.", "A partly filled 5f shell has several states in r²SCAN, and a calculation can end in one that is up to 0.1 eV per atom above the lowest, with another gap and another ranking of the magnetic orders.", "The moments on uranium are the spins alone, without the orbital moment, which opposes the spin and is usually as large or larger. The real moments on uranium, and their order, may be quite different, or they may vanish.", "Without a U, r²SCAN can turn an insulating sulfide or selenide with moments into a metal, as r²SCAN did GaV₄S₈ in our tests, though most such metals had no gap in HSE06 either.", "r²SCAN can give a metal moments that are too large, or that the real one lacks, and can choose the wrong order."], "caution": "Some of these results are doubtful; see the notes after them.", "values": {"magnetic_order": "ferromagnetic", "kind_of_order_is_decided_in_this_method": false, "net_moment_μB_per_formula_unit": 14.0, "magnetisation_T": 0.46, "site_moments_μB": {"Mn": 4.12, "U": 1.57, "Se1": -0.07, "Se2": -0.1}, "spin_polarisation_at_fermi_level_percent": 100, "whole_band_gap_of_the_insulating_spin_eV": 2.03, "with_spin_orbit": {"sizes_of_spin_moments_μB": {"Mn": 4.13, "U": 1.3}, "net_spin_moment_μB_per_formula_unit": 13.96}, "without_it_on_the_same_k_points": {"sizes_of_spin_moments_μB": {"Mn": 4.12, "U": 1.57}, "net_spin_moment_μB_per_formula_unit": 14.0}, "list_of_orders": [{"order": "parallel spins", "energy_meV_per_magnetic_atom": 0}, {"order": "spins opposed in none of the Mn–Mn pairs at 3.83 Å, none of the Mn–U pairs at 3.83 Å and half of the Mn–Mn pairs at 7.33 Å", "energy_meV_per_magnetic_atom": 2.1}, {"order": "spins opposed in 2/3 of the Mn–Mn pairs at 3.83 Å, 1/3 of the Mn–U pairs at 3.83 Å and 2/3 of the Mn–Mn pairs at 7.33 Å", "energy_meV_per_magnetic_atom": 35}]}, "structure": {"cell": {"a": 7.669, "c": 20.976}, "sites": [["Na", "9d", 0.5, 0, 0.5], ["Mn", "9e", 0.5, 0, 0], ["U", "3a", 0, 0, 0], ["Se", "6c", 0, 0, 0.2654], ["Se", "18h", 0.1601, 0.8399, 0.5936]], "relaxed_in": "r²SCAN", "starting_structure": "a calculated one from the Alexandria database"}, "ground_state": {"method": "r²SCAN", "program": "dft", "energy_above_hull_meV_per_atom": 34}, "notes_on_the_results": {"notes": ["By their coarse meshes of k-points, the list's energies can be several meV off.", "The magnetic order is undecided, since the lowest states are too close to rank with confidence. One of them has opposed spins and no net moment, and the values are for another.", "This is the lowest state found from 11 collinear starts. The list's distances and energies, per Mn or U atom, are from rougher runs with fewer k-points, on the structure relaxed from parallel spins. With the full k-points, and relaxed only where that promised a gain, the best other state lies 1.8 meV per Mn or U atom higher. The best other state turns over less often than the simplest orders do, as with two layers up and two down, or unevenly, as with one spin in four. Against parallel spins, the lowest of the simplest lies at +22 meV per Mn or U atom with the full k-points. The list leaves out further states, from +36 up.", "It is a half-metal, with its gap in the minority spin. r²SCAN puts the filled 5f levels of uranium too high and the empty ones too low, which can close a gap, and then makes its magnetic order and spin polarisation unreliable."]}}